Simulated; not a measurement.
{"formula": "CrP4", "space_group": "Cc", "property": "electric field gradients and quadrupole couplings", "method": {"name": "r²SCAN", "program": "dft", "known_error": "In our tests on 74 crystals, none a known magnet or with a U, 83 quadrupole couplings lay typically 10% from the measured ones, but small ones can be far off, and in four salts with nearly degenerate d orbitals Fe's Mössbauer splittings were mostly 1.6 to 3 times too large."}, "notes": ["The gradients are for atoms at rest. Vzz is the tensor's principal value of largest size. A coupling is the size of eQVzz/h, for the isotope's tabulated quadrupole moment Q (Stone, IAEA, INDC(NDS)-0833, 2021). A site's number counts its element's sites in the structure's order.", "The gradients are those of the magnetic state, whose order, uneven filling of the orbitals or slight distortion can give a site a gradient or an asymmetry that the structure's symmetry forbids. Where it makes a site's atoms differ, the largest is given. An NQR line leaves out the hyperfine field of that order, which would split it.", "The remaining notes are on the crystal's structure and ground state.", "r²SCAN can give a metal moments that are too large, or that the real one lacks, and can choose the wrong order."], "caution": "Some of these results are doubtful; see the notes after them.", "structure": {"cell": {"a": 5.193, "b": 10.81, "c": 11.2, "beta": 93.15}, "sites": [["Cr", "4a", 0, 0.1013, 0], ["Cr", "4a", 0.2371, 0.2396, 0.2361], ["P", "4a", 0.0404, 0.1019, 0.7888], ["P", "4a", 0.0474, 0.4092, 0.7686], ["P", "4a", 0.1888, 0.4444, 0.9603], ["P", "4a", 0.1911, 0.2436, 0.4502], ["P", "4a", 0.3048, 0.0595, 0.5301], ["P", "4a", 0.312, 0.2568, 0.0301], ["P", "4a", 0.4307, 0.1084, 0.7186], ["P", "4a", 0.4394, 0.4189, 0.7069]], "relaxed_in": "r²SCAN", "starting_structure": "a guess, made by putting other elements into another crystal's structure, and relaxing or resizing it with learned potentials"}, "values": {"sites": {"Cr1": {"Vzz_1e21_V_per_m2": -1.3, "asymmetry": 0.85, "Vzz_axis": "at 40° to its shortest bond (to P)", "isotope": "53Cr", "quadrupole_coupling_size_MHz": 4.71, "highest_NQR_line_MHz": 2.62}, "Cr2": {"Vzz_1e21_V_per_m2": -2.81, "asymmetry": 0.98, "isotope": "53Cr", "quadrupole_coupling_size_MHz": 10.2, "highest_NQR_line_MHz": 5.85}, "P1": {"Vzz_1e21_V_per_m2": -8.61, "asymmetry": 0.75}, "P2": {"Vzz_1e21_V_per_m2": -6.65, "asymmetry": 0.18}, "P3": {"Vzz_1e21_V_per_m2": -6.52, "asymmetry": 0.24}, "P4": {"Vzz_1e21_V_per_m2": -9.73, "asymmetry": 0.62}, "P5": {"Vzz_1e21_V_per_m2": -6.55, "asymmetry": 0.29}, "P6": {"Vzz_1e21_V_per_m2": -8.32, "asymmetry": 0.95}, "P7": {"Vzz_1e21_V_per_m2": -6.83, "asymmetry": 0.14}, "P8": {"Vzz_1e21_V_per_m2": 7.25, "asymmetry": 0.93}}}, "ground_state": {"method": "r²SCAN", "program": "dft", "energy_above_hull_meV_per_atom": 0, "magnetic_order": "antiferromagnetic"}, "notes_on_the_results": {"notes": ["By Löwdin's projections, Cr1's d orbitals hold 5.17 electrons, and dxy + dx²−y² − (dxz + dyz)/2 − dz² is −0.08, with z along the axis of Vzz; Cr2's d orbitals hold 5.40 electrons, and dxy + dx²−y² − (dxz + dyz)/2 − dz² is −0.21, with z along the axis of Vzz. These counts move charge from anions to cations, so they compare only between sites with like neighbours, and to about 0.03 electron. A positive imbalance makes Vzz more positive, but uneven p orbitals, which aren't counted, often outweigh it.", "At P1, P2, P3, P4, P5, P6, P7 and P8, a coarser mesh of k-points may change the gradient by up to a quarter, or by 0.04 × 10²¹ V/m² where it is small.", "Where the asymmetry is near 1, Vzz's sign and axis say little."]}, "run_times": {"this_property": ["r²SCAN single point with electric field gradients, 2 runs (20 atoms, spin-polarised): 2.8 min (320 k-points) and 4.8 min (576 k-points) on 16 vCPUs (AMD EPYC).", "r²SCAN single point (20 atoms, 320 k-points, spin-polarised): 3.2 min on 16 vCPUs (AMD EPYC).", "Together these used 2.9 vCPU-hours."]}}